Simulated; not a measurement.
{"formula": "Sr3ZnO4", "space_group": "Cmmm", "property": "point defect", "of": {"defect": "Sr vacancy", "site_is_one_of": [["Sr", "2a", 0, 0, 0], ["Sr", "4f", 0.25, 0.25, 0.5]]}, "method": {"name": "r²SCAN supercell at one k-point, searched from several starting structures in PBEsol, corrected for its size, and set against HSE06's band edges", "program": "VASP 6.6.1, with our DFT code for the band edges and the permittivity, and pydefect 0.10.1 for the correction"}, "notes": ["The remaining notes are on the crystal's structure and ground state.", "The gap in r²SCAN is typically 20 to 30% too narrow, by our tests."], "caution": "Some of these results are doubtful; see the notes after them.", "structure": {"cell": {"a": 6.946, "b": 10.49, "c": 3.414}, "sites": [["Sr", "2a", 0, 0, 0], ["Sr", "4f", 0.25, 0.25, 0.5], ["Zn", "2b", 0.5, 0, 0], ["O", "4h", 0.2903, 0, 0.5], ["O", "4i", 0, 0.2312, 0]], "relaxed_in": "r²SCAN", "starting_structure": "a guess, made by putting other elements into a known structure and scaling its cell"}, "values": {"stable_charges": null, "transition_levels": null, "formation_energy_with_fermi_level_at_valence_band_top_eV": null, "formation_energy_with_fermi_level_in_mid_gap_eV": null}, "ground_state": {"method": "r²SCAN", "program": "our DFT code", "energy_above_hull_meV_per_atom": 192, "magnetic_order": "none"}, "notes_on_the_results": {"notes": ["By its imaginary polar vibration the perfect crystal would distort at 0 K, and these numbers are for the undistorted form.", "Charges from +2 to −2 were calculated, in a supercell of 64 atoms whose images lie 9.7 Å apart. There, at one mean-value k-point, away from Γ, VASP relaxed eleven defect structures with PBEsol, and then, with r²SCAN, the best at each charge that the defect held. A relaxation stops, often at its first step in the second functional, once it is predicted to gain under 4 meV more in the first or 8 meV in the second, and that gain is counted. One that runs out of steps may have up to 50 meV left. The size correction (after Kumagai and Oba) uses a static permittivity taken as 31 to over 200 by axis. In our DFT code's perturbation theory with r²SCAN a polar vibration is imaginary, at 85i cm⁻¹, so the crystal has no static permittivity of its own, and that vibration is taken as real and very soft.", "The band edges are HSE06's, by our DFT code, 3.5 eV apart. Aligned by the mean electrostatic potential, HSE06's valence-band top lies 0.78 eV below r²SCAN's, and its conduction-band bottom 0.23 eV above r²SCAN's, whose gap is 2.51 eV with the supercell's settings. Unless it is said below, a deep level stays put while those edges move, so its depth changes by that edge's shift.", "The defect's levels aren't settled, since at a charge of 0 and −2 the whole cell rearranged. Started from the same rearrangement, the perfect supercell falls by 2.12 eV in PBEsol, so at the search's rough settings the crystal itself isn't stable.", "These further numbers aren't settled. States at a charge of 0 and −2 aren't counted, since the whole cell rearranged. If they are counted, then by r²SCAN's own states, at 0 and −2, (0/−2) lies 0.90 eV above the valence-band top. A rearranged cell's energy may include the 2.12 eV that the perfect supercell gains too. The formation energy in mid-gap is then −2.98 eV, under the conditions of growth that favour the defect most."], "on_the_method": {"known_error": "This sort of defect wasn't checked systematically, but donors' levels deeper than 0.1 eV were 0.4 eV from measured ones on average, and anion vacancies' 0.6 eV; formation energies were 0.5 eV off for Schottky and Frenkel pairs, nearly all in halides, and a like calculation of neutral oxygen vacancies was 0.8 eV off."}}, "run_times": {"this_property": ["Our DFT code, r²SCAN single point (8 atoms, 80 k-points): 6 s on 4 vCPUs (Intel Xeon).", "Our DFT code, HSE06 single point with band energies (8 atoms, 105 k-points, bands at 3 k-points): 41 s on 16 vCPUs (Intel Xeon).", "Our DFT code, r²SCAN single point with band energies (8 atoms, 150 k-points, bands at 4 k-points): 8 s on 4 vCPUs (Intel Xeon).", "Our DFT code, r²SCAN DFPT Γ-point phonons, permittivity and Born charges with their ground state (8 atoms, 120 k-points, further k-points of its own for the field's response): 22 s on 16 vCPUs (AMD EPYC).", "pydefect, finite-size charge corrections, 6 runs: 2 to 4 s each on 4 vCPUs, summing to 17 s.", "Its runs, timed or not, include those on the perfect crystal, and any on an element, but not those behind its hull of competing phases."]}}